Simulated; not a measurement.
{"material": "amorphous SiO₂/largely crystalline HfO₂ with an oxide layer of 50% Mo and 50% Ti", "family": "dipole layers between amorphous silica and largely crystalline hafnia", "design": {"dopant": "Mo", "codopant": "Ti", "share": 50}, "added_cations_1e14_per_cm2": {"Mo": 3.63, "Ti": 3.63}, "method": "Learned potentials made this structure. NEP89 quenched the two films, and PET-MAD relaxed them, and then, with every mass set to 25 u, melted the middle of the stack at 5000 K, held it at 3200 K for 4.5 ps, cooled it to 1400 K in 9 ps and then to 100 K, and relaxed it. r²SCAN at 500 eV (PAW, Γ point, dipole correction) then relaxed it for up to 12 steps, towards 0.12 eV/Å. Atoms tagged 0 stayed where the potentials put them, and those tagged 2 moved as one body. The undoped stacks' and crystalline oxides' values were calculated beforehand in the DFT code, with the same PAW files. A threshold shift is the vacuum step of a blank, which is the same stack with a layer of HfO₂, less this stack's.", "check_against_measurements": "This method missed its check: for six elements, differences between mean shifts were 0.32 V off, where 0.25 was allowed and predicting no change gives 0.44. That supports a large change's direction, and not its size. The other quantities are unchecked. No measured shift was compared for Mo. Measured with Ti alone, in other stacks: about +0.25 V for 1 nm of its oxide (Maeng et al., Applied Physics Letters 96, 082905, 2010).", "limits": "There is no silicon channel, gate metal or fixed charge, and the layer was put at the interface by hand. The potentials have no explicit long-range electrostatics. PET-MAD's energies favour large dipoles more than r²SCAN's do, so it probably exaggerates differences between layers. The slab's free faces can set its gap. The melt's height is fixed by an assumed volume for each oxide, which the added thickness mostly repeats.", "note": "This is one small glass. Its step scatters from glass to glass by 0.6 to 1.2 V, depending on the layer, so only the mean of many is a prediction. A state's shares are as the DFT code divides it among the atoms, and another division would give other shares.", "zero_of_the_shifts": "The blank only adds HfO₂ to HfO₂, which should shift nothing, yet its vacuum step lies 0.26 ± 0.05 V from that of the stack with no layer, for an unknown cause. So the zero of these shifts is unsure by about that much, and those from the blank were mostly more negative than the measured ones.", "threshold_shift_of_all_cells_V": {"mean": -0.268, "standard_error": 0.067, "cells": 127, "mean_from_the_stack_with_no_layer": -0.002}, "r2SCAN": {"vacuum_step_hafnia_less_silica_eV": -1.868, "slab_gap_eV": 2.671, "highest_filled_state_shares": {"O": 0.95, "Si": 0.0, "Hf": 0.05, "Mo": 0.0, "Ti": 0.0}, "lowest_empty_state_shares": {"O": 0.39, "Si": 0.0, "Hf": 0.03, "Mo": 0.55, "Ti": 0.03}, "threshold_shift_V": 0.043, "largest_force_left_eV_per_angstrom": 0.103, "dopants": {"Mo": {"effective_coordination_number": 4.08, "oxygen_bond_angstrom": 1.8, "share_of_its_oxygens_on_Si": 0.06, "share_of_its_oxygens_on_Hf": 0.44}, "Ti": {"effective_coordination_number": 4.33, "oxygen_bond_angstrom": 1.876, "share_of_its_oxygens_on_Si": 0.07, "share_of_its_oxygens_on_Hf": 0.64}}, "Si_O_Si_bridges": 46, "oxygens_on_one_Si": 4, "O_O_bonds": 0}, "structure_from_the_learned_potentials": {"cell_angstrom": [10.5, 10.5, 30.0], "elements": "O Si O O O O O O Si Si O O O Si O O O Si O O Si O O O Si Si O Si Si Si Si O O O O O O Si Si O Si O Si O O O O O Si Si O O O Si O O O Si O O Si O Si O O Si Si O O O O O Hf O O O Hf O O O O O O O O O Hf O Hf O O O O O O O Hf O O O O O Hf O Hf O O O Hf O Hf Hf Hf O O O Hf O Hf Hf O O O Hf Hf O Hf O Hf O O Hf O O O Hf O Hf Hf Hf O Hf O O O Mo Ti O Mo Mo O O O O Ti O O O O O O O O Ti O O O O Mo O Ti O", "tags": "1100001100011111010100011011000110001000100101011100010010010101011010002121112222112222121221221112211112122222121211112112212221221111121221111111111111111111111111111111", "positions_angstrom": [[9.519, 8.14, 18.742], [0.792, 1.16, 9.41], [7.84, 9.416, 5.791], [8.157, 5.403, 7.58], [1.144, 0.239, 6.037], [3.814, 4.537, 5.778], [6.353, 8.881, 10.52], [6.521, 0.987, 9.93], [5.002, 1.686, 6.313], [2.759, 5.348, 6.74], [5.724, 2.92, 5.567], [3.968, 1.549, 11.845], [4.229, 10.208, 9.904], [3.29, 0.192, 11.153], [7.512, 5.029, 11.802], [5.786, 6.924, 12.29], [7.448, 3.324, 9.088], [9.153, 5.168, 11.512], [1.737, 1.59, 8.159], [3.255, 9.723, 12.449], [8.158, 5.497, 5.952], [0.932, 2.723, 5.839], [3.029, 6.828, 6.159], [9.284, 5.055, 9.901], [9.557, 8.182, 11.817], [9.995, 9.21, 8.843], [9.769, 8.514, 10.255], [0.667, 2.841, 11.77], [6.322, 9.556, 6.357], [4.019, 7.942, 6.775], [8.679, 4.283, 8.63], [5.473, 5.711, 10.056], [10.115, 4.025, 12.176], [1.177, 5.092, 6.639], [6.14, 9.698, 7.974], [0.122, 8.522, 5.794], [10.45, 9.294, 12.589], [4.744, 5.787, 8.637], [5.435, 4.437, 6.022], [9.903, 0.354, 8.892], [5.919, 5.448, 11.608], [5.652, 0.36, 5.696], [0.051, 3.935, 6.417], [4.836, 4.317, 12.177], [9.838, 3.474, 7.812], [4.79, 3.087, 10.005], [8.956, 8.503, 7.83], [1.81, 0.402, 10.471], [10.314, 0.152, 13.497], [6.082, 2.402, 9.237], [4.578, 7.365, 8.211], [5.369, 8.294, 5.943], [9.338, 4.465, 5.463], [6.483, 8.396, 12.068], [8.583, 6.984, 5.552], [2.973, 9.179, 6.684], [0.256, 2.426, 10.252], [1.333, 9.26, 6.641], [5.412, 1.902, 7.858], [2.271, 3.381, 11.651], [9.041, 8.372, 6.208], [5.942, 9.452, 13.165], [1.845, 1.586, 6.54], [8.058, 8.342, 12.359], [5.596, 4.886, 7.584], [3.923, 3.13, 11.431], [5.815, 10.053, 9.542], [3.397, 1.702, 6.13], [2.989, 5.44, 14.607], [3.217, 5.222, 8.323], [0.969, 8.95, 8.198], [6.674, 5.241, 5.323], [6.49, 7.768, 24.251], [9.333, 0.734, 19.067], [10.447, 6.029, 24.624], [4.086, 5.99, 21.045], [7.989, 9.577, 18.983], [9.586, 2.526, 20.954], [2.388, 9.526, 24.671], [5.193, 9.517, 24.62], [2.707, 4.27, 22.847], [10.488, 4.281, 22.661], [1.314, 9.399, 20.767], [6.752, 2.528, 20.806], [2.389, 6.02, 24.665], [7.963, 0.771, 22.86], [6.489, 0.769, 24.247], [7.635, 9.522, 24.677], [10.483, 4.5, 20.583], [10.494, 0.772, 22.664], [10.487, 5.906, 17.624], [10.439, 2.533, 24.615], [2.713, 0.77, 22.856], [6.874, 8.001, 15.465], [5.244, 7.762, 22.662], [7.966, 7.775, 22.866], [2.827, 9.491, 19.369], [9.367, 4.087, 18.934], [4.106, 2.478, 20.937], [5.236, 4.267, 22.655], [2.383, 2.525, 24.666], [4.085, 9.658, 20.974], [5.542, 0.749, 20.506], [6.606, 5.993, 20.528], [2.982, 2.549, 19.232], [10.496, 7.786, 22.671], [1.008, 10.435, 14.615], [7.96, 4.276, 22.854], [3.827, 6.02, 23.138], [7.63, 2.522, 24.666], [9.078, 6.025, 23.15], [1.239, 4.274, 24.244], [2.782, 6.035, 19.426], [5.242, 0.764, 22.66], [6.524, 3.811, 18.617], [5.192, 6.013, 24.616], [5.565, 7.652, 20.49], [9.266, 9.47, 20.967], [0.088, 7.762, 20.512], [4.262, 9.754, 14.18], [5.188, 2.52, 24.613], [7.906, 5.499, 16.594], [6.726, 7.869, 18.392], [1.245, 7.775, 24.254], [1.24, 0.774, 24.249], [2.747, 5.657, 17.376], [3.829, 9.521, 23.143], [7.635, 6.018, 24.675], [9.073, 2.526, 23.141], [9.34, 6.104, 21.026], [10.445, 9.533, 24.635], [3.824, 2.521, 23.136], [5.777, 2.536, 16.399], [8.487, 2.709, 17.09], [6.611, 9.418, 20.541], [8.102, 2.403, 19.224], [3.393, 0.788, 15.326], [6.485, 4.27, 24.243], [0.084, 0.583, 20.596], [9.082, 9.526, 23.155], [2.714, 7.773, 22.859], [5.632, 4.31, 20.564], [1.762, 1.006, 19.572], [4.033, 7.745, 19.168], [2.973, 10.003, 17.338], [0.089, 7.624, 17.164], [7.507, 9.791, 15.33], [10.297, 4.153, 15.676], [1.577, 0.267, 16.339], [9.232, 4.307, 16.967], [4.215, 4.426, 19.077], [1.604, 7.497, 16.01], [4.321, 0.79, 18.854], [8.054, 9.937, 16.942], [4.65, 1.131, 16.756], [6.84, 0.817, 18.889], [1.563, 7.772, 18.866], [8.86, 0.115, 14.23], [0.301, 1.546, 12.74], [1.67, 4.003, 19.571], [9.812, 6.58, 11.998], [5.162, 5.797, 16.573], [9.449, 7.801, 15.934], [5.178, 3.969, 17.37], [1.14, 1.8, 16.898], [5.746, 0.012, 15.611], [3.634, 2.751, 17.336], [0.44, 9.679, 17.173], [3.201, 6.521, 15.864], [1.314, 6.128, 20.796], [6.684, 6.917, 16.822], [4.016, 8.06, 15.157]]}, "structure_after_r2SCAN": {"cell_angstrom": [10.5, 10.5, 30.0], "elements": "O Si O O O O O O Si Si O O O Si O O O Si O O Si O O O Si Si O Si Si Si Si O O O O O O Si Si O Si O Si O O O O O Si Si O O O Si O O O Si O O Si O Si O O Si Si O O O O O Hf O O O Hf O O O O O O O O O Hf O Hf O O O O O O O Hf O O O O O Hf O Hf O O O Hf O Hf Hf Hf O O O Hf O Hf Hf O O O Hf Hf O Hf O Hf O O Hf O O O Hf O Hf Hf Hf O Hf O O O Mo Ti O Mo Mo O O O O Ti O O O O O O O O Ti O O O O Mo O Ti O", "tags": "1100001100011111010100011011000110001000100101011100010010010101011010002121112222112222121221221112211112122222121211112112212221221111121221111111111111111111111111111111", "positions_angstrom": [[9.715, 8.363, 18.43], [0.777, 1.181, 9.388], [7.84, 9.416, 5.791], [8.157, 5.403, 7.58], [1.144, 0.239, 6.037], [3.814, 4.537, 5.778], [6.374, 8.852, 10.445], [6.537, 0.984, 9.928], [5.002, 1.686, 6.313], [2.759, 5.348, 6.74], [5.724, 2.92, 5.567], [3.959, 1.559, 11.822], [4.237, 10.238, 9.854], [3.279, 0.214, 11.081], [7.541, 5.054, 11.797], [5.83, 6.956, 12.276], [7.448, 3.324, 9.088], [9.175, 5.199, 11.496], [1.737, 1.59, 8.159], [3.253, 9.719, 12.347], [8.158, 5.497, 5.952], [0.932, 2.723, 5.839], [3.029, 6.828, 6.159], [9.284, 5.077, 9.887], [9.596, 8.196, 11.799], [9.995, 9.21, 8.843], [9.774, 8.497, 10.236], [0.726, 2.924, 11.677], [6.322, 9.556, 6.357], [4.019, 7.942, 6.775], [8.679, 4.283, 8.63], [5.475, 5.712, 10.057], [10.157, 4.065, 12.134], [1.177, 5.092, 6.639], [6.14, 9.698, 7.974], [0.122, 8.522, 5.794], [10.513, 9.319, 12.522], [4.744, 5.787, 8.637], [5.435, 4.437, 6.022], [9.903, 0.354, 8.892], [5.949, 5.468, 11.6], [5.652, 0.36, 5.696], [0.051, 3.935, 6.417], [4.888, 4.312, 12.17], [9.838, 3.474, 7.812], [4.814, 3.088, 9.992], [8.956, 8.503, 7.83], [1.792, 0.419, 10.438], [10.411, 0.233, 13.333], [6.097, 2.394, 9.227], [4.578, 7.365, 8.211], [5.369, 8.294, 5.943], [9.338, 4.465, 5.463], [6.529, 8.418, 11.997], [8.583, 6.984, 5.552], [2.973, 9.179, 6.684], [0.281, 2.493, 10.179], [1.333, 9.26, 6.641], [5.412, 1.902, 7.858], [2.321, 3.445, 11.566], [9.041, 8.372, 6.208], [6.002, 9.586, 12.981], [1.845, 1.586, 6.54], [8.097, 8.381, 12.327], [5.596, 4.886, 7.584], [3.96, 3.15, 11.405], [5.824, 10.061, 9.522], [3.397, 1.702, 6.13], [3.114, 5.661, 14.292], [3.217, 5.222, 8.323], [0.969, 8.95, 8.198], [6.674, 5.241, 5.323], [6.752, 8.043, 23.911], [9.572, 0.996, 18.731], [10.708, 6.305, 24.284], [4.333, 6.263, 20.701], [8.229, 9.83, 18.687], [9.834, 2.793, 20.618], [2.65, 9.801, 24.331], [5.455, 9.792, 24.28], [2.969, 4.546, 22.507], [10.749, 4.557, 22.321], [1.543, 9.666, 20.422], [7.004, 2.81, 20.466], [2.651, 6.295, 24.325], [8.224, 1.047, 22.52], [6.75, 1.044, 23.907], [7.896, 9.797, 24.337], [10.713, 4.763, 20.244], [10.755, 1.048, 22.324], [10.675, 6.17, 17.268], [10.701, 2.808, 24.275], [2.974, 1.046, 22.516], [7.051, 8.223, 15.179], [5.505, 8.038, 22.322], [8.227, 8.051, 22.526], [3.047, 9.753, 19.049], [9.609, 4.344, 18.586], [4.356, 2.762, 20.608], [5.498, 4.543, 22.314], [2.644, 2.8, 24.326], [4.322, 9.933, 20.631], [5.794, 1.025, 20.179], [6.845, 6.26, 20.188], [3.225, 2.832, 18.911], [10.757, 8.062, 22.331], [1.107, 10.546, 14.446], [8.221, 4.552, 22.514], [4.089, 6.295, 22.798], [7.892, 2.797, 24.326], [9.339, 6.301, 22.81], [1.501, 4.549, 23.904], [3.01, 6.297, 19.101], [5.504, 1.039, 22.319], [6.744, 4.066, 18.276], [5.454, 6.288, 24.276], [5.798, 7.916, 20.134], [9.509, 9.745, 20.636], [0.313, 8.025, 20.174], [4.349, 9.946, 13.985], [5.45, 2.796, 24.273], [8.101, 5.772, 16.252], [6.922, 8.111, 18.102], [1.507, 8.051, 23.914], [1.501, 1.05, 23.909], [2.91, 5.853, 17.061], [4.09, 9.796, 22.803], [7.897, 6.294, 24.335], [9.334, 2.801, 22.801], [9.582, 6.371, 20.686], [10.706, 9.809, 24.295], [4.085, 2.797, 22.796], [5.982, 2.757, 16.075], [8.701, 2.991, 16.752], [6.843, 9.681, 20.225], [8.346, 2.664, 18.875], [3.506, 1.063, 15.028], [6.747, 4.545, 23.902], [0.323, 0.862, 20.257], [9.343, 9.801, 22.815], [2.975, 8.049, 22.519], [5.871, 4.582, 20.22], [2.015, 1.291, 19.278], [4.25, 8.011, 18.82], [3.21, 10.313, 17.034], [0.322, 7.898, 16.848], [7.61, 10.02, 15.071], [10.484, 4.416, 15.319], [1.736, 0.538, 16.098], [9.446, 4.594, 16.624], [4.444, 4.698, 18.734], [1.828, 7.767, 15.724], [4.569, 1.089, 18.526], [8.22, 10.164, 16.66], [4.781, 1.387, 16.451], [7.09, 1.075, 18.589], [1.78, 8.018, 18.533], [8.937, 0.314, 13.988], [0.411, 1.609, 12.606], [1.91, 4.264, 19.274], [9.842, 6.6, 11.997], [5.345, 6.024, 16.251], [9.69, 8.143, 15.619], [5.411, 4.197, 17.025], [1.299, 2.083, 16.625], [5.857, 0.231, 15.362], [3.83, 3.023, 16.998], [0.673, 9.951, 17.026], [3.395, 6.706, 15.565], [1.546, 6.394, 20.458], [6.867, 7.153, 16.537], [4.247, 8.249, 14.969]]}, "run_times": ["melt and quench of 2 cells with the learned potential PET-MAD, 64 runs (172 atoms): 2,129 to 6,232 s each on 4 vCPUs (AMD EPYC, Intel Xeon).", "r²SCAN relaxation, 128 runs (172 atoms): 163 to 1,168 s each on 16 vCPUs (AMD EPYC, Intel Xeon).", "HSE06 single point, 4 runs (172 atoms): 788 to 1,011 s each on 16 vCPUs (AMD EPYC)."]}